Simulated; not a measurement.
{"material": "amorphous Ge₁₉Sn₅Se₇₆", "family": "selector and phase-change alloys", "design": {"base": "Se", "second": "Sn", "second_percent": 5, "third": "Ge", "third_percent": 19, "fourth": null, "fourth_percent": 0}, "nominal_atomic_percent": {"Ge": 19.0, "Se": 76.0, "Sn": 5.0}, "method": "One cell of this glass, which learned potentials quenched from the melt and DFT then relaxed. One cell's values scatter about the glass's. The melts were cooled under a load, which was chosen to bring six trial glasses near their measured densities. So fast a quench leaves more disorder than a real glass has, and the composition may really crystallise or unmix. VASP then calculated the cells in r²SCAN+rVV10 at one k-point, without spin. A learned potential proposes how the ions follow a strain or a field, and directions in which it slides are pinned. That can leave one cell's modulus a fifth too high. The moduli are Voigt's averages, an upper bound. Neighbours are counted within 0.4 Å of the sum of their covalent radii but not across four-membered rings, and their means are over the atoms. The mean bond length averages each kind of bond's median. The formation energy is from the elements' crystals and molecules, with no correction. The electrons' responses are plain r²SCAN's. The spectrum is of independent electrons on a finer mesh, with the empty bands raised by HSE06's shift. Tauc's line is fitted where α is 100,000 to 400,000 per cm. The index is at 1550 nm, from that spectrum alone. The index leaves out the defects' absorption, below the Tauc gap or under 0.25 eV in r²SCAN. A nearly gapless cell's index can be a fifth from the others'.", "check_against_measurements": {"summary": "Against measurements on chalcogenide films and glasses, this method's mean error, and its root-mean-square error in a change, were: density 3% low and 4% (32 cases, and 1 with no value); Young's modulus 14% low and 20% (32 cases); index 7% high and 11% (18 cases); dielectric constant κ 4% high and 24% (8 cases, and 2 with no value); Tauc gap 22% low and 29% (27 cases). Over amorphous materials of all sorts, they were 1% high and 2% for 50 bond lengths, and 1% high and 13% for 53 coordination numbers. Between like materials the Tauc gap did no better than predicting no change. There were too few cases to judge dielectric constant κ. No formation energy or thermal conductivity was compared.", "properties": {"density": {"bar": "met", "least_change_taken_as_resolved": "10%"}, "Young's modulus": {"bar": "missed, with an error in a change of 20%, against a bar of 13% and 44% for predicting no change", "least_change_taken_as_resolved": "22%"}, "refractive index": {"bar": "missed, with an error in a change of 11%, against a bar of 3.5% and 22% for predicting no change", "least_change_taken_as_resolved": "13%"}, "mean bond length": {"bar": "missed, with an error in a change of 2.7% among films, against a bar of 2% and 22% for predicting no change", "least_change_taken_as_resolved": "4%"}, "mean coordination number": {"bar": "missed, with an error in a change of 13% (15% among films), against a bar of 10% and 69% for predicting no change", "least_change_taken_as_resolved": "17%"}}, "failed": {"Tauc gap, between like materials": "an error in a change of 29%, against a bar of 9% and 24% for predicting no change"}}, "atoms_in_the_cell": {"Ge": 19, "Se": 76, "Sn": 5}, "density_g_per_cm3": 4.195, "youngs_modulus_gpa": 12.837, "mean_coordination": 2.5, "mean_bond_length_angstrom": 2.407, "formation_energy_ev_per_atom": -0.149, "static_dielectric_constant": 7.968, "refractive_index": 2.451, "tauc_gap_ev": 1.814, "bulk_modulus_gpa": 10.246, "shear_modulus_gpa": 4.971, "electronic_dielectric_constant": 5.994, "hse06_gap_between_levels_at_gamma_ev": 1.799, "failures": [], "structure_from_the_learned_potential": {"cubic_cell_side_angstrom": 14.749, "positions_angstrom": {"Ge": [[3.039, 5.416, 12.87], [13.704, 11.677, 10.002], [13.737, 6.452, 2.859], [1.365, 7.787, 0.496], [0.36, 3.322, 3.732], [14.551, 13.97, 8.243], [5.219, 5.198, 5.911], [3.347, 2.143, 14.063], [12.381, 1.313, 13.647], [2.966, 10.639, 14.14], [11.632, 9.515, 10.314], [6.226, 9.977, 8.887], [11.781, 13.903, 0.879], [14.677, 0.079, 4.84], [3.596, 12.645, 12.036], [9.592, 9.936, 7.376], [8.262, 1.37, 5.733], [7.966, 6.435, 3.979], [6.388, 3.833, 13.711]], "Se": [[12.923, 6.123, 5.121], [10.933, 7.411, 11.115], [1.15, 12.298, 9.315], [9.562, 0.328, 4.039], [10.558, 11.472, 5.811], [0.99, 5.807, 13.992], [4.753, 5.383, 14.56], [3.593, 8.613, 0.453], [1.066, 1.192, 7.902], [9.513, 5.013, 1.076], [9.535, 3.019, 6.882], [6.537, 8.543, 13.714], [1.114, 8.938, 6.004], [12.82, 12.69, 2.638], [6.972, 4.679, 11.575], [2.732, 3.255, 12.027], [0.102, 6.661, 8.908], [0.878, 11.224, 0.384], [7.103, 7.855, 9.484], [11.544, 1.508, 1.11], [12.675, 10.863, 11.984], [13.209, 9.822, 8.586], [9.721, 10.716, 9.62], [11.9, 7.583, 1.995], [4.598, 12.345, 14.184], [12.999, 6.686, 12.07], [10.11, 9.438, 14.296], [3.821, 6.159, 7.57], [2.1, 1.888, 2.876], [4.821, 8.995, 4.301], [3.918, 10.163, 8.427], [7.652, 14.362, 7.288], [12.428, 10.311, 4.997], [9.667, 10.928, 1.342], [5.012, 13.276, 10.24], [10.654, 1.308, 8.064], [13.205, 13.865, 13.719], [8.758, 0.513, 9.169], [5.077, 2.87, 6.355], [9.621, 13.037, 0.34], [0.563, 4.45, 9.442], [13.969, 4.326, 1.909], [10.394, 7.757, 7.019], [2.056, 0.414, 5.923], [6.166, 6.333, 2.457], [6.707, 11.686, 10.524], [6.666, 13.84, 2.095], [5.108, 11.278, 4.633], [8.689, 8.649, 3.579], [4.633, 14.276, 3.197], [4.265, 5.752, 3.778], [3.236, 3.391, 1.379], [1.936, 0.267, 14.322], [10.653, 1.318, 12.017], [13.208, 3.411, 9.152], [13.531, 13.31, 6.201], [1.035, 7.652, 2.837], [8.091, 3.196, 0.482], [14.656, 9.31, 14.189], [8.098, 13.239, 3.853], [6.435, 2.3, 4.531], [5.622, 1.57, 13.617], [13.441, 2.095, 4.877], [1.707, 4.554, 5.336], [3.476, 6.997, 11.207], [12.714, 13.838, 9.722], [10.205, 3.616, 12.09], [8.276, 9.924, 12.951], [7.316, 10.346, 6.819], [2.769, 10.432, 11.786], [0.06, 13.985, 2.604], [9.572, 4.754, 3.399], [3.484, 12.245, 3.157], [14.099, 2.803, 13.094], [7.383, 6.1, 6.239], [1.846, 14.31, 12.085]], "Sn": [[11.086, 8.221, 4.449], [12.634, 4.187, 11.519], [3.595, 8.504, 6.516], [6.014, 7.073, 11.655], [0.411, 6.524, 6.381]]}}, "structure_relaxed_by_dft": {"cubic_cell_side_angstrom": 14.67, "positions_angstrom": {"Ge": [[3.053, 5.319, 12.794], [13.604, 11.713, 10.204], [13.628, 6.356, 2.793], [1.327, 7.646, 0.44], [0.283, 3.139, 3.545], [14.481, 13.984, 8.357], [5.182, 5.247, 5.722], [3.383, 2.11, 14.042], [12.431, 1.22, 13.525], [2.9, 10.542, 14.065], [11.528, 9.471, 10.408], [6.198, 9.943, 8.847], [11.779, 13.757, 0.834], [14.545, 14.459, 4.891], [3.531, 12.579, 11.991], [9.563, 9.83, 7.378], [8.306, 1.501, 5.518], [7.992, 6.551, 3.955], [6.411, 3.816, 13.709]], "Se": [[12.877, 6.007, 5.076], [10.819, 7.33, 11.146], [1.142, 12.272, 9.403], [9.661, 0.317, 3.956], [10.512, 11.337, 5.775], [0.99, 5.625, 13.907], [4.745, 5.349, 14.511], [3.547, 8.508, 0.45], [1.194, 1.154, 7.754], [9.57, 4.997, 1.076], [9.599, 3.096, 6.724], [6.373, 8.75, 13.597], [1.024, 8.89, 5.997], [12.508, 12.376, 2.625], [7.114, 4.79, 11.664], [2.856, 3.156, 11.931], [0.163, 6.514, 8.806], [0.753, 11.066, 0.311], [7.06, 7.821, 9.497], [11.68, 1.453, 1.104], [12.393, 10.909, 12.12], [13.203, 9.833, 8.783], [9.658, 10.683, 9.599], [11.822, 7.58, 1.985], [4.518, 12.274, 14.153], [12.905, 6.55, 12.003], [9.995, 9.367, 14.276], [3.697, 6.137, 7.365], [1.986, 1.714, 2.681], [4.754, 9.22, 4.299], [3.874, 10.124, 8.425], [7.525, 14.458, 7.041], [12.49, 10.243, 5.166], [9.498, 10.964, 1.306], [4.937, 13.239, 10.194], [10.4, 1.436, 8.215], [13.312, 13.703, 13.674], [8.298, 0.813, 9.016], [5.015, 2.884, 5.913], [9.604, 13.015, 0.161], [0.508, 4.272, 9.326], [13.725, 4.222, 1.821], [10.402, 7.662, 7.062], [2.044, 14.592, 5.925], [6.265, 6.476, 2.347], [6.708, 11.722, 10.402], [6.719, 13.824, 2.003], [5.003, 11.49, 4.812], [8.77, 8.751, 3.656], [4.792, 14.496, 3.16], [4.321, 6.037, 3.633], [3.264, 3.344, 1.44], [1.905, 0.29, 14.311], [10.566, 1.189, 12.03], [13.025, 3.35, 8.959], [13.2, 13.342, 6.465], [1.004, 7.554, 2.781], [8.085, 3.194, 0.602], [14.556, 9.14, 13.975], [8.146, 13.192, 3.771], [6.588, 2.547, 4.205], [5.677, 1.54, 13.625], [13.365, 1.847, 4.739], [1.666, 4.415, 5.09], [3.443, 6.906, 11.119], [12.701, 13.912, 9.93], [10.128, 3.488, 12.157], [8.27, 9.875, 12.791], [7.295, 10.21, 6.763], [2.704, 10.358, 11.714], [0.046, 13.172, 2.888], [9.574, 4.826, 3.416], [3.462, 12.561, 3.304], [14.1, 2.693, 12.786], [7.305, 6.162, 6.182], [1.797, 14.247, 12.06]], "Sn": [[11.162, 8.163, 4.51], [12.486, 4.081, 11.363], [3.52, 8.555, 6.449], [5.947, 7.097, 11.672], [0.515, 6.395, 6.279]]}}, "run_times": ["melt and quench on a learned NEP in LAMMPS, and an anneal on PET-MAD-S 1.6, 6 runs (100 atoms): 682 to 1,176 s each on 4 vCPUs (AMD EPYC, Intel Xeon).", "r²SCAN+rVV10 relaxation in VASP, 6 runs (100 atoms): 448 to 1,240 s each on 16 vCPUs (AMD EPYC, Intel Xeon).", "r²SCAN response to a field in VASP, 4 runs (100 atoms): 1,465 to 3,183 s each on 16 vCPUs (AMD EPYC, Intel Xeon).", "r²SCAN+rVV10 force constants in VASP, 4 runs (100 atoms): 449 to 783 s each on 16 vCPUs (AMD EPYC, Intel Xeon).", "r²SCAN+rVV10 elastic constants in VASP, 6 runs (100 atoms): 607 to 1,393 s each on 16 vCPUs (AMD EPYC, Intel Xeon).", "HSE06 levels in VASP, 4 runs (100 atoms): 159 to 541 s each on 16 vCPUs (AMD EPYC).", "r²SCAN optical spectrum in VASP, 4 runs (100 atoms): 421 to 1,319 s each on 16 vCPUs (AMD EPYC)."]}